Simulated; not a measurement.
{"formula": "La2Ti2O7", "space_group": "Cmc2_1", "property": "elastic stiffness", "method": {"name": "r²SCAN, from the stresses under strains of about 1% with the atoms relaxed, at 0 K", "program": "dft", "known_error": "In our tests of r²SCAN on semiconductors and insulators without moments, the bulk modulus was typically 6% from the measured one (167 crystals), and the shear modulus 4%, mostly too high (57)."}, "notes": ["The constants are the independent ones, in Voigt's notation, with x along a and y in the plane of a and b.", "The first three moduli are a polycrystal's, as Hill's means of Reuss's and Voigt's bounds, and they give the sound speeds and the Debye temperature. The hydrostatic bulk modulus is a single crystal's, in the limit of zero pressure. The minimum conductivity is Cahill's estimate of what vibrations alone would carry in the same solid fully disordered, at high temperature, and isn't the crystal's.", "An elastically stable crystal can still have unstable vibrations.", "The remaining notes are on the crystal's structure and ground state.", "A real form can lie above another if it is made at high pressure or temperature. DFT can also misrank two forms, as r²SCAN puts rutile above anatase, and hcp Co above bcc.", "In a wide-gap oxide of Ti, V, Nb, Ta, Mo or W, the gap in r²SCAN is typically 0 to 15% below the measured edge of absorption, by our tests."], "caution": "The crystal's structure or ground state is in some doubt; see the notes after the results.", "structure": {"cell": {"a": 3.907, "b": 25.595, "c": 5.585}, "sites": [["La", "4a", 0, 0.0524, 0], ["La", "4a", 0, 0.2021, 0.4172], ["Ti", "4a", 0, 0.337, 0.4585], ["Ti", "4a", 0, 0.4391, 0.9979], ["O", "4a", 0, 0.0497, 0.5286], ["O", "4a", 0, 0.1535, 1.0008], ["O", "4a", 0, 0.2805, 0.6737], ["O", "4a", 0, 0.2977, 0.1939], ["O", "4a", 0, 0.3829, 0.8103], ["O", "4a", 0, 0.4078, 0.3178], ["O", "4a", 0, 0.4889, 0.7387]], "relaxed_in": "r²SCAN", "starting_structure": "a measured one from the Crystallography Open Database"}, "values": {"bulk_modulus_GPa": 141, "shear_modulus_GPa": 71.0, "young_modulus_GPa": 182, "poisson_ratio": 0.28, "elastically_stable": true, "elastic_constants_GPa": {"C11": 323, "C12": 95.3, "C13": 154, "C22": 217, "C23": 60.3, "C33": 193, "C44": 46.2, "C55": 120, "C66": 75.4}, "density_g_per_cm3": 5.78, "hydrostatic_bulk_modulus_GPa": 132, "bulk_modulus_bounds_GPa": [132, 150], "shear_modulus_bounds_GPa": [65.4, 76.6], "universal_anisotropy_index": 0.99, "bulk_over_shear_modulus": 1.99, "young_moduli_along_x_y_z_GPa": [188, 187, 118], "linear_compressibilities_along_x_y_z_per_TPa": [0.19, 3.42, 3.96], "longitudinal_sound_speed_km_per_s": 6.39, "transverse_sound_speed_km_per_s": 3.51, "mean_sound_speed_km_per_s": 3.91, "debye_temperature_K": 499, "minimum_lattice_thermal_conductivity_W_per_m_K": 1.4}, "measured": ["Measured on La2Ti2O7 (monoclinic layered perovskite, P21): density 5.78 g/cm³ (theoretical density from unit cell)."], "ground_state": {"method": "r²SCAN", "program": "dft", "energy_above_hull_meV_per_atom": 6, "magnetic_order": "none"}, "notes_on_the_results": {"notes": ["The remaining notes are on the crystal's structure and ground state.", "The crystal lies 6 meV per atom above another structure of this formula, a measured one (COD 1001022) in space group P2_1."]}, "run_times": {"this_property": ["r²SCAN relaxation in a fixed cell for the elastic constants, 7 runs (22 atoms, 80 k-points): from 59 s (9 steps) to 5.6 min (12 steps) on 16 vCPUs, summing to 14 min."]}}